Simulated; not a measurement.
{"series": "A molecule breaks one of a surface atom's bonds (the proton's relay: none; the surface: α-cristobalite SiO₂(101) with 4.9 single silanols per nm²; the site: 1; the bond: to *O (a back bond); the atom's end groups: (OH)₂; the atom's bonds to the solid: 2; the earlier steps: 1 × H₂O)", "what_changes": "the etchant", "about": "These values are gathered from the members' own records, and the series may have further members that aren't given here. A pair of members is compared in the methods that have both. The methods disagree on it if two put it in opposite orders, each by more than any stated margin, and it's otherwise too close to tell if one is within that margin. Signs are counted likewise. A percentage is null where the mean size is within the margin. Agreement between methods doesn't show that they're right.", "quantities": [{"quantity": "the barrier from the lowest earlier minimum on the surface to the saddle, in eV", "methods_and_checks": [{"for": ["HCOOH", "H₂O"], "about": "Plane-wave PAW DFT on slabs in VASP 6.6.1, with no zero-point terms. A learned potential proposed the structures, r²SCAN+rVV10 converged them, and any other method is a single point on those. Where 17 saddles from the same search were set against experiments, mostly for small molecules on silicon and metals, r²SCAN+rVV10's energy from the gas was off by 0.38 eV on average (70% of their mean size), and too low in 16. Against seven measured activation energies of eliminations from silanes, halodisilanes and germanes in the gas, r²SCAN+rVV10 with zero-point terms was off by 0.18 eV on average (8%), and missed our mark on the changes between like reactions (0.28 eV off, or about 100% of their mean size). On those molecules ωB97M-V (7%) and CCSD(T) (5%) met our marks. The highest step of one atom's removal didn't predict the measured activation energies of eight whole etches of Si and SiO₂, and missed our mark. Three of those, all by halogens or their atoms, had a stage for which no path to a stable product was found, and the other five were off by 0.8 eV on average (about 80%). These checks, and any counts of repeated searches, are from calculations in our DFT code, another code. The quickest 26 of 28 steps that were searched afresh in both codes had the same sort of outcome, though in one a search found only a part of the path. Their r²SCAN+rVV10 barriers and other energies differed by a mean 0.018 eV (under 2%), and by at most 0.05 eV but for two reaction energies (0.13 and 0.28 eV), whose searches probably found different products. The other 2 weren't compared. RPBE has no dispersion term, so can put a state that dispersion binds, as it does a large adsorbed molecule, far too high. The methods' agreement is therefore also counted without it. A value “on a cluster” is a hybrid's on the slab, corrected to the named method on a cluster that is cut from it, and so isn't independent of that hybrid's."}, {"for": ["HF"], "about": "Plane-wave PAW DFT on slabs in VASP 6.6.1, with no zero-point terms. A learned potential proposed the structures, r²SCAN+rVV10 converged them, and any other method is a single point on those. Where 17 saddles from the same search were set against experiments, mostly for small molecules on silicon and metals, r²SCAN+rVV10's energy from the gas was off by 0.38 eV on average (70% of their mean size), and too low in 16. Against seven measured activation energies of eliminations from silanes, halodisilanes and germanes in the gas, r²SCAN+rVV10 with zero-point terms was off by 0.18 eV on average (8%), and missed our mark on the changes between like reactions (0.28 eV off, or about 100% of their mean size). On those molecules ωB97M-V (7%) and CCSD(T) (5%) met our marks. The highest step of one atom's removal didn't predict the measured activation energies of eight whole etches of Si and SiO₂, and missed our mark. Three of those, all by halogens or their atoms, had a stage for which no path to a stable product was found, and the other five were off by 0.8 eV on average (about 80%). These checks, and any counts of repeated searches, are from calculations in our DFT code, another code. The quickest 26 of 28 steps that were searched afresh in both codes had the same sort of outcome, though in one a search found only a part of the path. Their r²SCAN+rVV10 barriers and other energies differed by a mean 0.018 eV (under 2%), and by at most 0.05 eV but for two reaction energies (0.13 and 0.28 eV), whose searches probably found different products. The other 2 weren't compared. RPBE has no dispersion term, so can put a state that dispersion binds, as it does a large adsorbed molecule, far too high. The methods' agreement is therefore also counted without it."}], "members": [{"member": "HCOOH", "r²SCAN+rVV10": 1.38, "CCSD(T) on a cluster": 1.48, "HSE06-D3(BJ)": 1.46, "rev-vdW-DF2": 1.35, "RPBE": 1.53, "ωB97M-V on a cluster": 1.41}, {"member": "HF", "note": "A proton is held on the way by the surface's own O, so the surface helps this path as a base or a relay would. The proton goes by way of an OH on the reacting atom itself. ", "r²SCAN+rVV10": 1.13, "HSE06-D3(BJ)": 1.23, "rev-vdW-DF2": 1.07, "RPBE": 1.2}, {"member": "H₂O", "note": "Its own record lists a doubt.", "r²SCAN+rVV10": 1.4, "CCSD(T) on a cluster": 1.62, "HSE06-D3(BJ)": 1.49, "rev-vdW-DF2": 1.34, "RPBE": 1.55, "ωB97M-V on a cluster": 1.52}], "agreement": {"margin": 0.03, "all methods but CCSD(T) on a cluster and RPBE and ωB97M-V on a cluster": {"on_each_member's_sign": {"agree": 3, "disagree": 0}, "on_each_pair's_order": {"agree": 2, "disagree": 0, "too_close_to_tell": 1}}, "all methods": {"on_each_member's_sign": {"agree": 3, "disagree": 0}, "on_each_pair's_order": {"agree": 2, "disagree": 0, "too_close_to_tell": 1}}, "HSE06-D3(BJ) against r²SCAN+rVV10": {"on_each_member's_sign": {"agree": 3, "disagree": 0}, "on_each_pair's_order": {"agree": 2, "disagree": 0, "too_close_to_tell": 1}, "mean_difference": 0.09, "mean_absolute_difference_as_percent_of_the_mean_size": 6.9, "mean_absolute_difference_in_changes_between_members_as_percent_of_their_mean_size": 7.4}, "rev-vdW-DF2 against r²SCAN+rVV10": {"on_each_member's_sign": {"agree": 3, "disagree": 0}, "on_each_pair's_order": {"agree": 2, "disagree": 0, "too_close_to_tell": 1}, "mean_difference": -0.05, "mean_absolute_difference_as_percent_of_the_mean_size": 3.8, "mean_absolute_difference_in_changes_between_members_as_percent_of_their_mean_size": 11.1}, "RPBE against r²SCAN+rVV10": {"on_each_member's_sign": {"agree": 3, "disagree": 0}, "on_each_pair's_order": {"agree": 2, "disagree": 0, "too_close_to_tell": 1}, "mean_difference": 0.123, "mean_absolute_difference_as_percent_of_the_mean_size": 9.5, "mean_absolute_difference_in_changes_between_members_as_percent_of_their_mean_size": 29.6}, "CCSD(T) on a cluster against r²SCAN+rVV10": {"on_each_member's_sign": {"agree": 2, "disagree": 0}, "on_each_pair's_order": {"agree": 0, "disagree": 0, "too_close_to_tell": 1}, "mean_difference": 0.16, "mean_absolute_difference_as_percent_of_the_mean_size": 11.5, "mean_absolute_difference_in_changes_between_members_as_percent_of_their_mean_size": null}, "ωB97M-V on a cluster against r²SCAN+rVV10": {"on_each_member's_sign": {"agree": 2, "disagree": 0}, "on_each_pair's_order": {"agree": 0, "disagree": 0, "too_close_to_tell": 1}, "mean_difference": 0.075, "mean_absolute_difference_as_percent_of_the_mean_size": 5.4, "mean_absolute_difference_in_changes_between_members_as_percent_of_their_mean_size": null}}}, {"quantity": "the largest rise on the whole way from the reactants to the products, any desorption included, in eV", "methods_and_checks": [{"for": ["HCOOH", "H₂O"], "about": "Plane-wave PAW DFT on slabs in VASP 6.6.1, with no zero-point terms. A learned potential proposed the structures, r²SCAN+rVV10 converged them, and any other method is a single point on those. Where 17 saddles from the same search were set against experiments, mostly for small molecules on silicon and metals, r²SCAN+rVV10's energy from the gas was off by 0.38 eV on average (70% of their mean size), and too low in 16. Against seven measured activation energies of eliminations from silanes, halodisilanes and germanes in the gas, r²SCAN+rVV10 with zero-point terms was off by 0.18 eV on average (8%), and missed our mark on the changes between like reactions (0.28 eV off, or about 100% of their mean size). On those molecules ωB97M-V (7%) and CCSD(T) (5%) met our marks. The highest step of one atom's removal didn't predict the measured activation energies of eight whole etches of Si and SiO₂, and missed our mark. Three of those, all by halogens or their atoms, had a stage for which no path to a stable product was found, and the other five were off by 0.8 eV on average (about 80%). These checks, and any counts of repeated searches, are from calculations in our DFT code, another code. The quickest 26 of 28 steps that were searched afresh in both codes had the same sort of outcome, though in one a search found only a part of the path. Their r²SCAN+rVV10 barriers and other energies differed by a mean 0.018 eV (under 2%), and by at most 0.05 eV but for two reaction energies (0.13 and 0.28 eV), whose searches probably found different products. The other 2 weren't compared. RPBE has no dispersion term, so can put a state that dispersion binds, as it does a large adsorbed molecule, far too high. The methods' agreement is therefore also counted without it. A value “on a cluster” is a hybrid's on the slab, corrected to the named method on a cluster that is cut from it, and so isn't independent of that hybrid's."}, {"for": ["HF"], "about": "Plane-wave PAW DFT on slabs in VASP 6.6.1, with no zero-point terms. A learned potential proposed the structures, r²SCAN+rVV10 converged them, and any other method is a single point on those. Where 17 saddles from the same search were set against experiments, mostly for small molecules on silicon and metals, r²SCAN+rVV10's energy from the gas was off by 0.38 eV on average (70% of their mean size), and too low in 16. Against seven measured activation energies of eliminations from silanes, halodisilanes and germanes in the gas, r²SCAN+rVV10 with zero-point terms was off by 0.18 eV on average (8%), and missed our mark on the changes between like reactions (0.28 eV off, or about 100% of their mean size). On those molecules ωB97M-V (7%) and CCSD(T) (5%) met our marks. The highest step of one atom's removal didn't predict the measured activation energies of eight whole etches of Si and SiO₂, and missed our mark. Three of those, all by halogens or their atoms, had a stage for which no path to a stable product was found, and the other five were off by 0.8 eV on average (about 80%). These checks, and any counts of repeated searches, are from calculations in our DFT code, another code. The quickest 26 of 28 steps that were searched afresh in both codes had the same sort of outcome, though in one a search found only a part of the path. Their r²SCAN+rVV10 barriers and other energies differed by a mean 0.018 eV (under 2%), and by at most 0.05 eV but for two reaction energies (0.13 and 0.28 eV), whose searches probably found different products. The other 2 weren't compared. RPBE has no dispersion term, so can put a state that dispersion binds, as it does a large adsorbed molecule, far too high. The methods' agreement is therefore also counted without it."}], "members": [{"member": "HCOOH", "r²SCAN+rVV10": 1.38, "CCSD(T) on a cluster": 1.48, "HSE06-D3(BJ)": 1.46, "rev-vdW-DF2": 1.35, "RPBE": 1.53, "ωB97M-V on a cluster": 1.41}, {"member": "HF", "note": "A proton is held on the way by the surface's own O, so the surface helps this path as a base or a relay would. The proton goes by way of an OH on the reacting atom itself. ", "r²SCAN+rVV10": 1.13, "HSE06-D3(BJ)": 1.23, "rev-vdW-DF2": 1.07, "RPBE": 1.2}, {"member": "H₂O", "note": "Its own record lists a doubt.", "r²SCAN+rVV10": 1.4, "CCSD(T) on a cluster": 1.62, "HSE06-D3(BJ)": 1.49, "rev-vdW-DF2": 1.34, "RPBE": 1.55, "ωB97M-V on a cluster": 1.52}], "agreement": {"margin": 0.03, "all methods but CCSD(T) on a cluster and RPBE and ωB97M-V on a cluster": {"on_each_member's_sign": {"agree": 3, "disagree": 0}, "on_each_pair's_order": {"agree": 2, "disagree": 0, "too_close_to_tell": 1}}, "all methods": {"on_each_member's_sign": {"agree": 3, "disagree": 0}, "on_each_pair's_order": {"agree": 2, "disagree": 0, "too_close_to_tell": 1}}, "HSE06-D3(BJ) against r²SCAN+rVV10": {"on_each_member's_sign": {"agree": 3, "disagree": 0}, "on_each_pair's_order": {"agree": 2, "disagree": 0, "too_close_to_tell": 1}, "mean_difference": 0.09, "mean_absolute_difference_as_percent_of_the_mean_size": 6.9, "mean_absolute_difference_in_changes_between_members_as_percent_of_their_mean_size": 7.4}, "rev-vdW-DF2 against r²SCAN+rVV10": {"on_each_member's_sign": {"agree": 3, "disagree": 0}, "on_each_pair's_order": {"agree": 2, "disagree": 0, "too_close_to_tell": 1}, "mean_difference": -0.05, "mean_absolute_difference_as_percent_of_the_mean_size": 3.8, "mean_absolute_difference_in_changes_between_members_as_percent_of_their_mean_size": 11.1}, "RPBE against r²SCAN+rVV10": {"on_each_member's_sign": {"agree": 3, "disagree": 0}, "on_each_pair's_order": {"agree": 2, "disagree": 0, "too_close_to_tell": 1}, "mean_difference": 0.123, "mean_absolute_difference_as_percent_of_the_mean_size": 9.5, "mean_absolute_difference_in_changes_between_members_as_percent_of_their_mean_size": 29.6}, "CCSD(T) on a cluster against r²SCAN+rVV10": {"on_each_member's_sign": {"agree": 2, "disagree": 0}, "on_each_pair's_order": {"agree": 0, "disagree": 0, "too_close_to_tell": 1}, "mean_difference": 0.16, "mean_absolute_difference_as_percent_of_the_mean_size": 11.5, "mean_absolute_difference_in_changes_between_members_as_percent_of_their_mean_size": null}, "ωB97M-V on a cluster against r²SCAN+rVV10": {"on_each_member's_sign": {"agree": 2, "disagree": 0}, "on_each_pair's_order": {"agree": 0, "disagree": 0, "too_close_to_tell": 1}, "mean_difference": 0.075, "mean_absolute_difference_as_percent_of_the_mean_size": 5.4, "mean_absolute_difference_in_changes_between_members_as_percent_of_their_mean_size": null}}}, {"quantity": "the saddle's energy from the gas, in eV", "methods_and_checks": [{"for": ["HCOOH", "H₂O"], "about": "Plane-wave PAW DFT on slabs in VASP 6.6.1, with no zero-point terms. A learned potential proposed the structures, r²SCAN+rVV10 converged them, and any other method is a single point on those. Where 17 saddles from the same search were set against experiments, mostly for small molecules on silicon and metals, r²SCAN+rVV10's energy from the gas was off by 0.38 eV on average (70% of their mean size), and too low in 16. Against seven measured activation energies of eliminations from silanes, halodisilanes and germanes in the gas, r²SCAN+rVV10 with zero-point terms was off by 0.18 eV on average (8%), and missed our mark on the changes between like reactions (0.28 eV off, or about 100% of their mean size). On those molecules ωB97M-V (7%) and CCSD(T) (5%) met our marks. The highest step of one atom's removal didn't predict the measured activation energies of eight whole etches of Si and SiO₂, and missed our mark. Three of those, all by halogens or their atoms, had a stage for which no path to a stable product was found, and the other five were off by 0.8 eV on average (about 80%). These checks, and any counts of repeated searches, are from calculations in our DFT code, another code. The quickest 26 of 28 steps that were searched afresh in both codes had the same sort of outcome, though in one a search found only a part of the path. Their r²SCAN+rVV10 barriers and other energies differed by a mean 0.018 eV (under 2%), and by at most 0.05 eV but for two reaction energies (0.13 and 0.28 eV), whose searches probably found different products. The other 2 weren't compared. RPBE has no dispersion term, so can put a state that dispersion binds, as it does a large adsorbed molecule, far too high. The methods' agreement is therefore also counted without it. A value “on a cluster” is a hybrid's on the slab, corrected to the named method on a cluster that is cut from it, and so isn't independent of that hybrid's."}, {"for": ["HF"], "about": "Plane-wave PAW DFT on slabs in VASP 6.6.1, with no zero-point terms. A learned potential proposed the structures, r²SCAN+rVV10 converged them, and any other method is a single point on those. Where 17 saddles from the same search were set against experiments, mostly for small molecules on silicon and metals, r²SCAN+rVV10's energy from the gas was off by 0.38 eV on average (70% of their mean size), and too low in 16. Against seven measured activation energies of eliminations from silanes, halodisilanes and germanes in the gas, r²SCAN+rVV10 with zero-point terms was off by 0.18 eV on average (8%), and missed our mark on the changes between like reactions (0.28 eV off, or about 100% of their mean size). On those molecules ωB97M-V (7%) and CCSD(T) (5%) met our marks. The highest step of one atom's removal didn't predict the measured activation energies of eight whole etches of Si and SiO₂, and missed our mark. Three of those, all by halogens or their atoms, had a stage for which no path to a stable product was found, and the other five were off by 0.8 eV on average (about 80%). These checks, and any counts of repeated searches, are from calculations in our DFT code, another code. The quickest 26 of 28 steps that were searched afresh in both codes had the same sort of outcome, though in one a search found only a part of the path. Their r²SCAN+rVV10 barriers and other energies differed by a mean 0.018 eV (under 2%), and by at most 0.05 eV but for two reaction energies (0.13 and 0.28 eV), whose searches probably found different products. The other 2 weren't compared. RPBE has no dispersion term, so can put a state that dispersion binds, as it does a large adsorbed molecule, far too high. The methods' agreement is therefore also counted without it."}], "members": [{"member": "HCOOH", "r²SCAN+rVV10": 0.49, "CCSD(T) on a cluster": 0.65, "HSE06-D3(BJ)": 0.61, "rev-vdW-DF2": 0.52, "RPBE": 1.19, "ωB97M-V on a cluster": 0.57}, {"member": "HF", "note": "A proton is held on the way by the surface's own O, so the surface helps this path as a base or a relay would. The proton goes by way of an OH on the reacting atom itself. ", "r²SCAN+rVV10": 0.47, "HSE06-D3(BJ)": 0.62, "rev-vdW-DF2": 0.49, "RPBE": 0.88}, {"member": "H₂O", "note": "Its own record lists a doubt.", "r²SCAN+rVV10": 0.63, "CCSD(T) on a cluster": 0.9, "HSE06-D3(BJ)": 0.76, "rev-vdW-DF2": 0.62, "RPBE": 1.14, "ωB97M-V on a cluster": 0.8}], "agreement": {"margin": 0.03, "all methods but CCSD(T) on a cluster and RPBE and ωB97M-V on a cluster": {"on_each_member's_sign": {"agree": 3, "disagree": 0}, "on_each_pair's_order": {"agree": 2, "disagree": 0, "too_close_to_tell": 1}}, "all methods": {"on_each_member's_sign": {"agree": 3, "disagree": 0}, "on_each_pair's_order": {"agree": 1, "disagree": 1, "too_close_to_tell": 1}}, "HSE06-D3(BJ) against r²SCAN+rVV10": {"on_each_member's_sign": {"agree": 3, "disagree": 0}, "on_each_pair's_order": {"agree": 2, "disagree": 0, "too_close_to_tell": 1}, "mean_difference": 0.133, "mean_absolute_difference_as_percent_of_the_mean_size": 25.2, "mean_absolute_difference_in_changes_between_members_as_percent_of_their_mean_size": 18.8}, "rev-vdW-DF2 against r²SCAN+rVV10": {"on_each_member's_sign": {"agree": 3, "disagree": 0}, "on_each_pair's_order": {"agree": 2, "disagree": 0, "too_close_to_tell": 1}, "mean_difference": 0.0133, "mean_absolute_difference_as_percent_of_the_mean_size": 3.8, "mean_absolute_difference_in_changes_between_members_as_percent_of_their_mean_size": 25.0}, "RPBE against r²SCAN+rVV10": {"on_each_member's_sign": {"agree": 3, "disagree": 0}, "on_each_pair's_order": {"agree": 1, "disagree": 1, "too_close_to_tell": 1}, "mean_difference": 0.54, "mean_absolute_difference_as_percent_of_the_mean_size": 101.9, "mean_absolute_difference_in_changes_between_members_as_percent_of_their_mean_size": 181.2}, "CCSD(T) on a cluster against r²SCAN+rVV10": {"on_each_member's_sign": {"agree": 2, "disagree": 0}, "on_each_pair's_order": {"agree": 1, "disagree": 0}, "mean_difference": 0.215, "mean_absolute_difference_as_percent_of_the_mean_size": 38.4, "mean_absolute_difference_in_changes_between_members_as_percent_of_their_mean_size": 78.6}, "ωB97M-V on a cluster against r²SCAN+rVV10": {"on_each_member's_sign": {"agree": 2, "disagree": 0}, "on_each_pair's_order": {"agree": 1, "disagree": 0}, "mean_difference": 0.125, "mean_absolute_difference_as_percent_of_the_mean_size": 22.3, "mean_absolute_difference_in_changes_between_members_as_percent_of_their_mean_size": 64.3}}}, {"quantity": "the adsorption energy, in eV", "methods_and_checks": [{"for": ["HCOOH", "H₂O"], "about": "Plane-wave PAW DFT on slabs in VASP 6.6.1, with no zero-point terms. A learned potential proposed the structures, r²SCAN+rVV10 converged them, and any other method is a single point on those. Where 17 saddles from the same search were set against experiments, mostly for small molecules on silicon and metals, r²SCAN+rVV10's energy from the gas was off by 0.38 eV on average (70% of their mean size), and too low in 16. Against seven measured activation energies of eliminations from silanes, halodisilanes and germanes in the gas, r²SCAN+rVV10 with zero-point terms was off by 0.18 eV on average (8%), and missed our mark on the changes between like reactions (0.28 eV off, or about 100% of their mean size). On those molecules ωB97M-V (7%) and CCSD(T) (5%) met our marks. The highest step of one atom's removal didn't predict the measured activation energies of eight whole etches of Si and SiO₂, and missed our mark. Three of those, all by halogens or their atoms, had a stage for which no path to a stable product was found, and the other five were off by 0.8 eV on average (about 80%). These checks, and any counts of repeated searches, are from calculations in our DFT code, another code. The quickest 26 of 28 steps that were searched afresh in both codes had the same sort of outcome, though in one a search found only a part of the path. Their r²SCAN+rVV10 barriers and other energies differed by a mean 0.018 eV (under 2%), and by at most 0.05 eV but for two reaction energies (0.13 and 0.28 eV), whose searches probably found different products. The other 2 weren't compared. RPBE has no dispersion term, so can put a state that dispersion binds, as it does a large adsorbed molecule, far too high. The methods' agreement is therefore also counted without it. A value “on a cluster” is a hybrid's on the slab, corrected to the named method on a cluster that is cut from it, and so isn't independent of that hybrid's."}, {"for": ["HF"], "about": "Plane-wave PAW DFT on slabs in VASP 6.6.1, with no zero-point terms. A learned potential proposed the structures, r²SCAN+rVV10 converged them, and any other method is a single point on those. Where 17 saddles from the same search were set against experiments, mostly for small molecules on silicon and metals, r²SCAN+rVV10's energy from the gas was off by 0.38 eV on average (70% of their mean size), and too low in 16. Against seven measured activation energies of eliminations from silanes, halodisilanes and germanes in the gas, r²SCAN+rVV10 with zero-point terms was off by 0.18 eV on average (8%), and missed our mark on the changes between like reactions (0.28 eV off, or about 100% of their mean size). On those molecules ωB97M-V (7%) and CCSD(T) (5%) met our marks. The highest step of one atom's removal didn't predict the measured activation energies of eight whole etches of Si and SiO₂, and missed our mark. Three of those, all by halogens or their atoms, had a stage for which no path to a stable product was found, and the other five were off by 0.8 eV on average (about 80%). These checks, and any counts of repeated searches, are from calculations in our DFT code, another code. The quickest 26 of 28 steps that were searched afresh in both codes had the same sort of outcome, though in one a search found only a part of the path. Their r²SCAN+rVV10 barriers and other energies differed by a mean 0.018 eV (under 2%), and by at most 0.05 eV but for two reaction energies (0.13 and 0.28 eV), whose searches probably found different products. The other 2 weren't compared. RPBE has no dispersion term, so can put a state that dispersion binds, as it does a large adsorbed molecule, far too high. The methods' agreement is therefore also counted without it."}], "members": [{"member": "HCOOH", "r²SCAN+rVV10": -0.89, "CCSD(T) on a cluster": -0.83, "HSE06-D3(BJ)": -0.85, "rev-vdW-DF2": -0.83, "RPBE": -0.33, "ωB97M-V on a cluster": -0.83}, {"member": "HF", "r²SCAN+rVV10": -0.66, "HSE06-D3(BJ)": -0.6, "rev-vdW-DF2": -0.58, "RPBE": -0.32}, {"member": "H₂O", "note": "Its own record lists a doubt.", "r²SCAN+rVV10": -0.77, "CCSD(T) on a cluster": -0.71, "HSE06-D3(BJ)": -0.73, "rev-vdW-DF2": -0.71, "RPBE": -0.4, "ωB97M-V on a cluster": -0.72}], "agreement": {"margin": 0.03, "all methods but CCSD(T) on a cluster and RPBE and ωB97M-V on a cluster": {"on_each_member's_sign": {"agree": 3, "disagree": 0}, "on_each_pair's_order": {"agree": 3, "disagree": 0}}, "all methods": {"on_each_member's_sign": {"agree": 3, "disagree": 0}, "on_each_pair's_order": {"agree": 1, "disagree": 1, "too_close_to_tell": 1}}, "HSE06-D3(BJ) against r²SCAN+rVV10": {"on_each_member's_sign": {"agree": 3, "disagree": 0}, "on_each_pair's_order": {"agree": 3, "disagree": 0}, "mean_difference": 0.0467, "mean_absolute_difference_as_percent_of_the_mean_size": 6.0, "mean_absolute_difference_in_changes_between_members_as_percent_of_their_mean_size": 8.7}, "rev-vdW-DF2 against r²SCAN+rVV10": {"on_each_member's_sign": {"agree": 3, "disagree": 0}, "on_each_pair's_order": {"agree": 3, "disagree": 0}, "mean_difference": 0.0667, "mean_absolute_difference_as_percent_of_the_mean_size": 8.6, "mean_absolute_difference_in_changes_between_members_as_percent_of_their_mean_size": 8.7}, "RPBE against r²SCAN+rVV10": {"on_each_member's_sign": {"agree": 3, "disagree": 0}, "on_each_pair's_order": {"agree": 1, "disagree": 1, "too_close_to_tell": 1}, "mean_difference": 0.423, "mean_absolute_difference_as_percent_of_the_mean_size": 54.7, "mean_absolute_difference_in_changes_between_members_as_percent_of_their_mean_size": 95.7}, "CCSD(T) on a cluster against r²SCAN+rVV10": {"on_each_member's_sign": {"agree": 2, "disagree": 0}, "on_each_pair's_order": {"agree": 1, "disagree": 0}, "mean_difference": 0.06, "mean_absolute_difference_as_percent_of_the_mean_size": 7.2, "mean_absolute_difference_in_changes_between_members_as_percent_of_their_mean_size": 0.0}, "ωB97M-V on a cluster against r²SCAN+rVV10": {"on_each_member's_sign": {"agree": 2, "disagree": 0}, "on_each_pair's_order": {"agree": 1, "disagree": 0}, "mean_difference": 0.055, "mean_absolute_difference_as_percent_of_the_mean_size": 6.6, "mean_absolute_difference_in_changes_between_members_as_percent_of_their_mean_size": 8.3}}}, {"quantity": "the reaction energy, in eV", "methods_and_checks": [{"for": ["HCOOH", "H₂O"], "about": "Plane-wave PAW DFT on slabs in VASP 6.6.1, with no zero-point terms. A learned potential proposed the structures, r²SCAN+rVV10 converged them, and any other method is a single point on those. Where 17 saddles from the same search were set against experiments, mostly for small molecules on silicon and metals, r²SCAN+rVV10's energy from the gas was off by 0.38 eV on average (70% of their mean size), and too low in 16. Against seven measured activation energies of eliminations from silanes, halodisilanes and germanes in the gas, r²SCAN+rVV10 with zero-point terms was off by 0.18 eV on average (8%), and missed our mark on the changes between like reactions (0.28 eV off, or about 100% of their mean size). On those molecules ωB97M-V (7%) and CCSD(T) (5%) met our marks. The highest step of one atom's removal didn't predict the measured activation energies of eight whole etches of Si and SiO₂, and missed our mark. Three of those, all by halogens or their atoms, had a stage for which no path to a stable product was found, and the other five were off by 0.8 eV on average (about 80%). These checks, and any counts of repeated searches, are from calculations in our DFT code, another code. The quickest 26 of 28 steps that were searched afresh in both codes had the same sort of outcome, though in one a search found only a part of the path. Their r²SCAN+rVV10 barriers and other energies differed by a mean 0.018 eV (under 2%), and by at most 0.05 eV but for two reaction energies (0.13 and 0.28 eV), whose searches probably found different products. The other 2 weren't compared. RPBE has no dispersion term, so can put a state that dispersion binds, as it does a large adsorbed molecule, far too high. The methods' agreement is therefore also counted without it. A value “on a cluster” is a hybrid's on the slab, corrected to the named method on a cluster that is cut from it, and so isn't independent of that hybrid's."}, {"for": ["HF"], "about": "Plane-wave PAW DFT on slabs in VASP 6.6.1, with no zero-point terms. A learned potential proposed the structures, r²SCAN+rVV10 converged them, and any other method is a single point on those. Where 17 saddles from the same search were set against experiments, mostly for small molecules on silicon and metals, r²SCAN+rVV10's energy from the gas was off by 0.38 eV on average (70% of their mean size), and too low in 16. Against seven measured activation energies of eliminations from silanes, halodisilanes and germanes in the gas, r²SCAN+rVV10 with zero-point terms was off by 0.18 eV on average (8%), and missed our mark on the changes between like reactions (0.28 eV off, or about 100% of their mean size). On those molecules ωB97M-V (7%) and CCSD(T) (5%) met our marks. The highest step of one atom's removal didn't predict the measured activation energies of eight whole etches of Si and SiO₂, and missed our mark. Three of those, all by halogens or their atoms, had a stage for which no path to a stable product was found, and the other five were off by 0.8 eV on average (about 80%). These checks, and any counts of repeated searches, are from calculations in our DFT code, another code. The quickest 26 of 28 steps that were searched afresh in both codes had the same sort of outcome, though in one a search found only a part of the path. Their r²SCAN+rVV10 barriers and other energies differed by a mean 0.018 eV (under 2%), and by at most 0.05 eV but for two reaction energies (0.13 and 0.28 eV), whose searches probably found different products. The other 2 weren't compared. RPBE has no dispersion term, so can put a state that dispersion binds, as it does a large adsorbed molecule, far too high. The methods' agreement is therefore also counted without it."}], "members": [{"member": "HCOOH", "note": "It's to the lowest product found, which is at another bond or site than the path. The path's own is -0.03 eV in r²SCAN+rVV10. ", "r²SCAN+rVV10": -0.44, "HSE06-D3(BJ)": -0.36, "rev-vdW-DF2": -0.36, "RPBE": 0.13}, {"member": "HF", "note": "It's to the lowest product found. The path's own is -0.51 eV in r²SCAN+rVV10.", "r²SCAN+rVV10": -0.66, "HSE06-D3(BJ)": -0.54, "rev-vdW-DF2": -0.56, "RPBE": -0.23}, {"member": "H₂O", "note": "Its own record lists a doubt. It's to the lowest product found. The path's own is -0.23 eV in r²SCAN+rVV10.", "r²SCAN+rVV10": -0.37, "HSE06-D3(BJ)": -0.29, "rev-vdW-DF2": -0.31, "RPBE": 0.15}], "agreement": {"margin": 0.03, "all methods but RPBE": {"on_each_member's_sign": {"agree": 3, "disagree": 0}, "on_each_pair's_order": {"agree": 3, "disagree": 0}}, "all methods": {"on_each_member's_sign": {"agree": 1, "disagree": 2}, "on_each_pair's_order": {"agree": 2, "disagree": 0, "too_close_to_tell": 1}}, "HSE06-D3(BJ) against r²SCAN+rVV10": {"on_each_member's_sign": {"agree": 3, "disagree": 0}, "on_each_pair's_order": {"agree": 3, "disagree": 0}, "mean_difference": 0.0933, "mean_absolute_difference_as_percent_of_the_mean_size": 19.0, "mean_absolute_difference_in_changes_between_members_as_percent_of_their_mean_size": 13.8}, "rev-vdW-DF2 against r²SCAN+rVV10": {"on_each_member's_sign": {"agree": 3, "disagree": 0}, "on_each_pair's_order": {"agree": 3, "disagree": 0}, "mean_difference": 0.08, "mean_absolute_difference_as_percent_of_the_mean_size": 16.3, "mean_absolute_difference_in_changes_between_members_as_percent_of_their_mean_size": 13.8}, "RPBE against r²SCAN+rVV10": {"on_each_member's_sign": {"agree": 1, "disagree": 2}, "on_each_pair's_order": {"agree": 2, "disagree": 0, "too_close_to_tell": 1}, "mean_difference": 0.507, "mean_absolute_difference_as_percent_of_the_mean_size": 103.4, "mean_absolute_difference_in_changes_between_members_as_percent_of_their_mean_size": 48.3}}}]}